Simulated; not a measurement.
{"formula": "Ta2O5", "space_group": "C2/c", "property": "point defect", "of": {"defect": "interstitial Fe"}, "method": {"name": "r²SCAN supercell at one k-point, searched from several starting structures in PBEsol, relaxed in VASP, given its energies by single points in our DFT code, corrected for its size, and set against HSE06's band edges, with VASP's changes of energy in a larger supercell of 168 atoms", "program": "VASP 6.6.1 for the supercells' structures, with our DFT code for their energies, our DFT code for the band edges and the permittivity, and pydefect 0.10.1 for the correction", "known_error": "Twenty-nine levels of Ti to Cu, nearly all in tetrahedral semiconductors, were 0.2 eV from measured ones on average, but both in gaps of over 3.5 eV were 0.8 too high; formation energies were 0.5 eV off for Schottky and Frenkel pairs, nearly all in halides, and a like calculation of neutral oxygen vacancies was 0.8 eV off; those tests had no larger supercell. All those tests but the oxygen vacancies' had VASP's energies for the supercells, and not our DFT code's. The cells weren't relaxed again in our DFT code, which would usually change the energies only slightly. A capture's relaxation and emission peak are more sensitive to that."}, "notes": ["The remaining notes are on the crystal's structure and ground state.", "In a wide-gap oxide of Ti, V, Nb, Ta, Mo or W, the gap in r²SCAN is typically 0 to 15% below the measured edge of absorption, by our tests."], "caution": "Some of these results are doubtful; see the notes after them.", "values": {"host_band_gap_eV": 4.69, "stable_charges": [4, 3, 2, 1, 0], "further_charges_may_be_stable": true, "transition_levels": [{"charges": "+4/+3", "above_valence_band_eV": 1.14, "below_conduction_band_eV": 3.55}, {"charges": "+3/+2", "above_valence_band_eV": 2.85, "below_conduction_band_eV": 1.85}, {"charges": "+2/+1", "above_valence_band_eV": 3.66, "below_conduction_band_eV": 1.03}, {"charges": "+1/0", "above_valence_band_eV": 4.16, "below_conduction_band_eV": 0.53}], "formation_energy_with_fermi_level_at_valence_band_top_eV": {"+4": -9.66, "+3": -8.53, "+2": null, "+1": -2.02, "0": 2.14}, "formation_energy_with_fermi_level_in_mid_gap_eV": -1.49, "growth_for_these_energies": {"favours_the_defect": "most", "chemical_potentials_from_elements_at_0_K_eV": {"Fe": 0.0}, "in_equilibrium_with": ["elemental Fe"]}, "unpaired_electrons": {"+4": null, "+3": 5, "+2": 4, "+1": 3, "0": 2}}, "structure": {"cell": {"a": 12.82, "b": 4.867, "c": 5.534, "beta": 103.83}, "sites": [["Ta", "8f", 0.1403, 0.2463, 0.2653], ["O", "4e", 0, 0.1032, 0.25], ["O", "8f", 0.1103, 0.4452, 0.975], ["O", "8f", 0.2049, 0.0707, 0.6276]], "relaxed_in": "r²SCAN", "starting_structure": "a calculated one from the Open Quantum Materials Database"}, "ground_state": {"method": "r²SCAN", "program": "our DFT code", "energy_above_hull_meV_per_atom": 0, "magnetic_order": "none"}, "notes_on_the_results": {"notes": ["Charges from +4 to 0 were calculated, in a supercell of 70 atoms whose images lie 9.7 Å apart. There, at one mean-value k-point, away from Γ, VASP relaxed about 43 defect structures with PBEsol, and then, with r²SCAN, the best at each charge that the defect held. A relaxation stops, often at its first step in the second functional, once it is predicted to gain under 4 meV more in the first or 8 meV in the second, and that gain is counted. One that runs out of steps may have up to 50 meV left. The size correction (after Kumagai and Oba) uses a static permittivity of 20 to 47 by axis.", "Aligned by the mean electrostatic potential, HSE06's valence-band top lies 0.72 eV below r²SCAN's, and its conduction-band bottom 0.33 eV above r²SCAN's, whose gap is 3.64 eV with the supercell's settings. These values leave out spin–orbit coupling, which narrows the ground state's gap by 0.04 eV. Unless it is said below, a deep level stays put while those edges move, so its depth changes by that edge's shift.", "The formation energies and levels are from single points in our DFT code with r²SCAN, at the same k-point, on the structures that VASP relaxed: the perfect cell's and the defect's at charges of +4, +3, +2, +1 and 0. The elements' energies are our DFT code's too, as the chemical potentials are. The structures, the spins, the orbitals that decide which states count, the changes in the larger supercell and the relaxation that follows a capture are VASP's. So are r²SCAN's own gap and band edges above, and the energy by which the perfect crystal traps a carrier, which therefore compares only roughly with the energies here.", "With r²SCAN, VASP also relaxed the states that are stable or nearly so in a larger supercell, of 168 atoms whose images lie 12.8 Å apart, and corrected them likewise. That changed their energies by +0.27 eV at +4, +0.10 eV at +3, +0.06 eV at +2, −0.01 eV at +1 and +0.02 eV at 0. The results include those changes, while the structures, the relaxation that follows a capture and any other state's energy are the first cell's. Counting from the valence-band top, the first cell alone gave (+4/+3) at 1.32 eV; (+3/+2) at 2.88 eV; (+2/+1) at 3.74 eV; (+1/0) at 4.13 eV. A still larger cell might move (+4/+3) by up to as much again, either way.", "At a charge of +2, with four unpaired electrons and 89% of the atoms' spin on one Fe, it has 6 O at 1.94 to 2.26 Å. At a charge of +1, with three unpaired electrons and 82% of the atoms' spin on one Fe, it has 6 O at 1.96 to 2.23 Å. At a charge of +3, with five unpaired electrons and 84% of the atoms' spin on one Fe, it has 5 O at 1.89 to 2.14 Å. At a charge of +4, with two unpaired electrons and 88% of the atoms' spin on one Fe, it has 6 O at 1.82 to 1.96 Å. At a charge of 0, with two unpaired electrons and 72% of the atoms' spin on one Fe, it has 6 O at 1.97 to 2.21 Å.", "No figures are given for its capture of a hole at a charge of +2, since the runs don't settle how much energy the atoms then give to phonons.", "Where Fe has a partly filled d or f shell, its levels are less sure, since r²SCAN misplaces such a shell. The spin isn't settled, since in the first supercell, with four unpaired electrons the charge of +4 lies only about 0.08 eV higher than with two. No run was made at a negative charge, since the search stops where PBEsol shows no level of the defect's own for more electrons, so such a state isn't ruled out.", "With the Fermi level less than 2.84 eV above the valence-band top its energy is below zero, so it would form until it had pushed the Fermi level back.", "No charge more positive than +4 was calculated, though it may reach one, so a level may be missing, and the formation energy too high. Only its likeliest places were calculated, so a lower one may have been missed. Only the nearest neighbours are listed, so longer bonds may be left out. In such a compound of Ta, HSE06's gap may be too wide as well as too narrow, and the levels' depths err with it. The edges' error also passes into the formation energies of charged states, and of those with a shallow or localised carrier.", "The highest spin of this Fe was run too, and in r²SCAN it lies higher than the state that is given, by 0.08 eV at +4, in the first supercell. Another functional may put it lower.", "This study doesn't settle the formation energy at a charge of +2, so no value is given for it."]}, "run_times": {"this_property": ["Our DFT code, r²SCAN single point, 7 runs: from 4 s (14 atoms, 60 k-points) to 1.7 min (71 atoms, 1 k-point, spin-polarised, charged cell) on 4 vCPUs, summing to 6.7 min.", "Our DFT code, HSE06 single point with band energies (14 atoms, 36 k-points, bands at 7 k-points): 61 s on 16 vCPUs (AMD EPYC).", "Our DFT code, r²SCAN single point with band energies (14 atoms, 120 k-points, bands at 4 k-points): 8 s on 4 vCPUs (AMD EPYC).", "Our DFT code, r²SCAN DFPT Γ-point phonons, permittivity and Born charges with their ground state (14 atoms, 60 k-points, further k-points of its own for the field's response): 23 s on 16 vCPUs (AMD EPYC).", "pydefect, finite-size charge corrections, 46 runs: 2 to 5 s each on 4 vCPUs (AMD EPYC), summing to 2.0 min.", "Its runs, timed or not, include those on the perfect crystal, and any on an element, but not those behind its hull of competing phases."]}}